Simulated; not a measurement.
{"formula": "Ba2MnSi2O7", "space_group": "P-42_1m", "property": "effective masses", "method": {"name": "r²SCAN+U without spin–orbit coupling or phonons, as the bare bands' conductivity masses, averaged over each edge's carriers at 300 K", "program": "The DFT code and BoltzTraP2 26.3.1"}, "notes": ["A carrier's mass is the harmonic mean over directions.", "The distance to the next band is the least at one k-point, among the states within 0.1 eV of the edge.", "The moments are held in their order, which a real crystal may have lost at 300 K. Another order, even of nearly the same energy, can halve or double a heavy mass.", "Values are capped at 50 mₑ. A heavier mass is only rough, and the interpolation's noise can make it far too light.", "These masses can depend strongly on the U, and with the same U two codes differed by a quarter in one of our tests. Real carriers in such a crystal may hop as small polarons, which are left out.", "The remaining notes are on the crystal's structure and ground state.", "In our tests on oxides of divalent Mn or Ni, the gap in r²SCAN with a U was mostly too narrow, by up to 1.8 eV.", "r²SCAN+U can choose the wrong magnetic order, or give one to a crystal that really has none."], "caution": "Some of these results are doubtful; see the notes after them.", "structure": {"cell": {"a": 8.354, "c": 5.385}, "sites": [["Ba", "4e", 0.1655, 0.6655, 0.4902], ["Mn", "2a", 0, 0, 0], ["Si", "4e", 0.3652, 0.8652, 0.047], ["O", "2c", 0, 0.5, 0.86], ["O", "4e", 0.3603, 0.8603, 0.7492], ["O", "8f", 0.0768, 0.2006, 0.8158]], "relaxed_in": "r²SCAN+U (U = 1.7 eV on Mn)", "starting_structure": "a calculated one from the Open Quantum Materials Database"}, "values": {"electron_mass_mₑ": 0.51, "electron_masses_by_direction_mₑ": {"in the ab plane": 0.48, "along c": 0.58}, "electron_density_of_states_mass_mₑ": 0.5, "effective_density_of_conduction_states_at_300_K_per_cm3": 9e+18, "conduction_bottom_at": "Γ", "distance_to_the_next_conduction_band_of_its_spin_eV": 1.13, "hole_mass_mₑ": "over 50", "hole_masses_by_direction_mₑ": {"in the ab plane": "over 50", "along c": "over 50"}, "hole_density_of_states_mass_mₑ": 23, "effective_density_of_valence_states_at_300_K_per_cm3": 2.7e+21, "valence_top_at": "R", "distance_to_the_next_valence_band_of_its_spin_eV": 0.65}, "ground_state": {"method": "r²SCAN+U", "program": "dft", "energy_above_hull_meV_per_atom": 0, "magnetic_order": "antiferromagnetic"}, "notes_on_the_results": {"notes": ["Holes, whose edge lies at R: 330 mₑ in the ab plane and 51 along c, with a harmonic mean of 120. Their density-of-states mass, with all bands and valleys, is 22.9 mₑ. At the edge's own wavevector, the next band of its spin lies 0.71 eV lower. Among the states within 0.1 eV of the edge, that vertical distance falls to about 0.65 eV."], "on_the_method": {"known_error": "We have no test on magnets or on bands as narrow as its holes', whose masses depend strongly on the functional and the U, and whose real carriers often hop as small polarons."}}, "run_times": {"this_property": ["r²SCAN+U single point with band energies, 5 runs (24 atoms, 175 k-points, spin-polarised): from 46 s (bands at 28 k-points) to 2.4 min (bands at 320 k-points) on 16 vCPUs (AMD EPYC), summing to 7.5 min.", "BoltzTraP2, band interpolation and Boltzmann transport (24 atoms, 4 bands, 136 irreducible k-points): 3 s on 4 vCPUs (Intel Xeon).", "Together these used 2.0 vCPU-hours."]}}